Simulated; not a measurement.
{"material": "Fm-3m ThP(100) on P6₃/mmc PtSn(10-10)", "family": "joints between two conductors", "design": {"substrate": "PtSn", "film": "ThP", "fit": 1}, "method": "One abrupt interface between two stoichiometric slabs in vacuum, at 0 K, with the film strained to the substrate. Indices are on the axes of each space group's standard setting. Each crystal was relaxed beforehand in r²SCAN+rVV10 in VASP. The learned potential PET-MAD ranked its faces and endings, and with D3 chose the arrangement, and but for magnetic metals and some other magnets set the film's thinning and inner displacements and each slab's far face, which DFT holds as they are. r²SCAN+rVV10 in our DFT code (PAW, 480 eV, dipole correction) relaxed up to 6 Å on each side of the interface, and the same atoms of each slab alone, for up to three pairs of endings. The values are those of the pair with the highest work of separation less the cost of its two cuts, which is the potential's less what the bare slabs gain in DFT.", "check_against_measurements": {"summary": "The works were compared with published values for 30 pairs. The 6 pairs of solid elements, whose values rest on estimated surface energies, were 0.27 J/m² off (root mean square), but the 24 of a metal on a carbide, nitride or boride, mostly measured as liquid drops and then raised by 28% (the median by which the solid metals' calculated surface energies exceed their liquids' measured surface tensions), were 1.3 J/m² too high on average, and their differences hardly beat predicting none (1.15 against 1.26 J/m²). The work functions of 41 faces, nearly all of elements, were 0.31 eV off, and 0.11 eV too low on average. Works between other compounds, and the distance, are unchecked. About a fifth of the library was added after this comparison: most of its magnets, ordered alloys and semimetals, every crystal of over 24 atoms, and those with Pr, Nd or a noble gas.", "properties": {"work of separation": {"bar": "missed, with an error in a change of 1.18 J/m², against a bar of 0.45 and 1.44 for predicting no change", "least_change_taken_as_resolved": "1.45 J/m²"}, "contact potential": {"bar": "missed, with an error in a change of 0.41 eV, against a bar of 0.30 and 0.82 for predicting no change", "least_change_taken_as_resolved": "0.45 eV"}}}, "warnings": ["Nothing tests how far the two crystals would react in time, or whether this interface could be grown. Other faces, endings or oxygen contents can give very different values."], "substrate": {"formula": "PtSn", "space_group": "P6_3/mmc", "lattice_lengths_A": [4.128, 4.128, 5.466], "face": "(10-10)", "cells_in_the_ending": 1, "outer_planes_before_relaxing": "Sn, Pt₂ at 1.2 Å, Sn at 2.4 Å", "on_the_relaxed_bare_face": "each element's outermost atom lies at a depth of 0.0 Å for Sn and 1.1 Å for Pt", "bare_work_function_eV": 4.53}, "film": {"formula": "ThP", "space_group": "Fm-3m", "lattice_lengths_A": [5.854, 5.854, 5.854], "face": "(100)", "cells_in_the_ending": 1, "outer_planes_before_relaxing": "ThP, ThP at 2.9 Å", "on_the_relaxed_bare_face": "each element's outermost atom lies at a depth of 0.0 Å for P and 0.2 Å for Th", "note": "The lattice lengths are the unstrained crystal's, and the bare levels the strained film's.", "bare_work_function_eV": 2.91}, "fit": "4 cells of ThP(100) on 3 of PtSn(10-10), with [011] along [1-210], in 67.7 Å² and 80 atoms; the film is strained by −0.3% and −1.0% in the plane and +0.4% along its normal", "values": {"work_of_separation_J_per_m2": 1.68, "shortest_distance_across_A": 2.59, "contact_potential_eV": -1.62}, "standard_errors": {}, "definitions": {"work_of_separation_J_per_m2": "The energy to part the interface into two relaxed slabs, with the film still strained.", "shortest_distance_across_A": "The shortest distance between an atom of the substrate and one of the film.", "contact_potential_eV": "The film's work function less the substrate's, on the bare faces that join."}, "search": ["the learned potential PET-MAD, with D3's dispersion, relaxed 32 placings, and has a work of separation of 1.69 J/m² for this one", "PtSn ends, before relaxing and in one cell of its face, in Sn, Pt₂ at 1.2 Å, Sn at 2.4 Å", "ThP ends, before relaxing and in one cell of its face, in ThP, ThP at 2.9 Å"], "other_endings": [], "bonding": "shortest distance across 2.59 Å (P–Sn, the film's atom first); contacts within 1.17 times their covalent radii and 0.7 Å of both atoms' shortest: P–Sn 3.0 per nm² at 2.59 Å, Th–Pt 8.9 per nm² at 3.09–3.64 Å, Th–Sn 3.0 per nm² at 3.18 Å", "structure": {"cell_A": [[4.128, 0.0, 0.0], [0.0, 16.399, 0.0], [0.0, 0.0, 38.4]], "symbols": "Sn Pt Pt Sn Sn Pt Pt Sn Sn Pt Pt Sn Sn Pt Pt Sn Sn Pt Pt Sn Sn Pt Pt Sn Sn Pt Pt Sn Sn Pt Pt Sn Sn Pt Pt Sn Sn Pt Pt Sn Sn Pt Pt Sn Sn Pt Pt Sn Th P Th P Th P Th P Th P Th P Th P Th P Th P Th P Th P Th P Th P Th P Th P Th P", "substrate_atoms": 48, "positions_from_the_learned_potential_A": [[4.13, 1.37, 7.31], [2.06, 16.38, 8.37], [2.06, 2.76, 8.36], [4.13, 4.1, 9.5], [2.07, 1.37, 10.7], [4.13, 16.4, 11.88], [4.13, 2.73, 11.88], [2.06, 4.1, 13.05], [0.0, 1.37, 14.24], [2.06, 16.4, 15.42], [2.06, 2.73, 15.42], [4.13, 4.1, 16.58], [2.06, 1.35, 17.81], [0.0, 0.03, 19.04], [4.13, 2.71, 18.93], [2.06, 4.1, 19.86], [4.13, 6.84, 7.31], [2.06, 5.45, 8.37], [2.06, 8.22, 8.36], [4.13, 9.57, 9.5], [2.07, 6.84, 10.7], [4.13, 5.47, 11.88], [4.13, 8.2, 11.88], [2.06, 9.57, 13.05], [0.0, 6.83, 14.24], [2.06, 5.47, 15.42], [2.06, 8.2, 15.42], [0.0, 9.55, 16.58], [2.06, 6.84, 17.81], [0.0, 5.49, 18.93], [4.13, 8.16, 19.05], [2.06, 9.6, 19.88], [4.13, 12.3, 7.31], [2.06, 10.92, 8.37], [2.06, 13.69, 8.36], [4.13, 15.03, 9.5], [2.07, 12.3, 10.7], [4.13, 10.93, 11.88], [4.13, 13.67, 11.88], [2.06, 15.03, 13.05], [0.0, 12.3, 14.24], [2.06, 10.93, 15.41], [2.06, 13.66, 15.41], [4.13, 15.05, 16.58], [2.06, 12.3, 17.77], [0.0, 10.97, 18.97], [0.0, 13.62, 18.98], [2.07, 14.99, 19.88], [2.07, 10.23, 30.89], [0.0, 12.28, 31.09], [4.13, 12.28, 28.1], [2.06, 10.23, 28.11], [2.06, 10.25, 25.22], [4.13, 12.28, 25.05], [4.13, 12.29, 21.86], [2.06, 10.25, 22.37], [2.07, 6.13, 30.89], [0.0, 8.18, 31.09], [4.13, 8.18, 28.1], [2.06, 6.13, 28.11], [2.06, 6.15, 25.23], [4.13, 8.2, 25.12], [4.13, 8.07, 22.15], [2.06, 6.13, 22.35], [2.07, 2.03, 30.89], [0.0, 4.08, 31.09], [4.13, 4.08, 28.1], [2.06, 2.03, 28.11], [2.06, 2.02, 25.23], [4.13, 4.08, 25.17], [4.13, 4.08, 22.28], [2.06, 2.03, 22.36], [2.07, 14.33, 30.89], [0.0, 16.38, 31.09], [4.13, 16.38, 28.1], [2.06, 14.33, 28.11], [2.07, 14.32, 25.22], [4.13, 16.37, 25.12], [4.13, 0.09, 22.16], [2.06, 14.31, 22.37]], "relaxed_positions_A": [[4.13, 1.37, 7.31], [2.06, 16.38, 8.37], [2.06, 2.76, 8.36], [4.13, 4.1, 9.5], [2.07, 1.37, 10.7], [4.13, 16.4, 11.88], [4.13, 2.73, 11.88], [2.06, 4.1, 13.05], [0.0, 1.37, 14.24], [2.06, 16.41, 15.43], [2.06, 2.73, 15.42], [4.13, 4.1, 16.59], [2.06, 1.36, 17.84], [-0.0, 0.02, 19.06], [4.13, 2.71, 18.93], [2.06, 4.1, 19.88], [4.13, 6.84, 7.31], [2.06, 5.45, 8.37], [2.06, 8.22, 8.36], [4.13, 9.57, 9.5], [2.07, 6.84, 10.7], [4.13, 5.47, 11.88], [4.13, 8.2, 11.88], [2.06, 9.57, 13.05], [0.0, 6.83, 14.24], [2.06, 5.47, 15.42], [2.06, 8.19, 15.44], [-0.0, 9.55, 16.6], [2.06, 6.84, 17.84], [-0.0, 5.49, 18.93], [4.13, 8.18, 19.06], [2.06, 9.62, 19.9], [4.13, 12.3, 7.31], [2.06, 10.92, 8.37], [2.06, 13.69, 8.36], [4.13, 15.03, 9.5], [2.07, 12.3, 10.7], [4.13, 10.93, 11.88], [4.13, 13.67, 11.88], [2.06, 15.03, 13.05], [0.0, 12.3, 14.24], [2.06, 10.94, 15.41], [2.06, 13.66, 15.41], [4.13, 15.05, 16.6], [2.06, 12.3, 17.8], [-0.0, 10.97, 18.99], [-0.0, 13.63, 18.99], [2.06, 14.97, 19.9], [2.07, 10.23, 30.94], [0.01, 12.28, 31.15], [4.13, 12.29, 28.15], [2.06, 10.23, 28.16], [2.06, 10.25, 25.27], [4.13, 12.29, 25.06], [4.13, 12.29, 21.87], [2.06, 10.25, 22.42], [2.07, 6.13, 30.94], [0.01, 8.18, 31.15], [4.13, 8.19, 28.15], [2.06, 6.14, 28.16], [2.06, 6.14, 25.28], [4.13, 8.2, 25.14], [4.13, 8.08, 22.15], [2.06, 6.15, 22.43], [2.07, 2.03, 30.94], [0.01, 4.08, 31.15], [4.13, 4.09, 28.15], [2.06, 2.04, 28.16], [2.06, 2.03, 25.28], [4.13, 4.09, 25.2], [4.13, 4.09, 22.29], [2.06, 2.02, 22.43], [2.07, 14.33, 30.94], [0.01, 16.38, 31.15], [4.13, 16.39, 28.15], [2.06, 14.33, 28.16], [2.06, 14.33, 25.27], [4.13, 16.37, 25.14], [4.13, 0.1, 22.16], [2.06, 14.32, 22.41]], "largest_force_eV_per_A": 0.016}, "run_times": ["structure search with the learned potential PET-MAD and D3 (80 atoms): 141 s on 16 vCPUs (AMD EPYC).", "r²SCAN+rVV10 relaxation of a slab in our DFT code, 3 runs (32 to 80 atoms): 30 to 192 s each on 16 vCPUs (AMD EPYC).", "r²SCAN+rVV10 single point of a slab in our DFT code, 3 runs (32 to 80 atoms): 16 to 218 s each on 16 vCPUs (AMD EPYC, Intel Xeon)."]}